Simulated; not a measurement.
{"material": "amorphous In₀.₇B₀.₃O₁.₀₉N₀.₂₇ on 4H-SiC", "family": "amorphous insulators on GaN and silicon carbide", "design": {"channel": "4H-SiC", "host": "In", "guest": "B", "share": 0.3, "nitrogen": 0.2}, "what": "one periodic stack of amorphous In₀.₇B₀.₃O₁.₀₉N₀.₂₇ and 4H-SiC(0001), with two interfaces", "formula": "In35B15C120H24N16O63Si120", "method": "Quenched from the melt with the learned potential PET-MAD, and partly relaxed in r²SCAN with the channel's inner planes held. The barriers use this stack's line-up, HSE06 edges for the channel, and dielectric-dependent PBE0 edges for the vibrating glass. The channel is two mirrored halves, whose backs are capped with hydrogen and face each other across a gap.", "check_against_measurements": {"summary": "Barriers for holes were compared with 18 photoemission values from three groups, mostly of simple oxides on GaN. A change of insulator within one group's values was 0.63 eV off, against 1.03 eV for predicting no change, but among the metal oxides alone it was hardly better than predicting no change. Barriers for electrons failed the same check (1.6 eV off, no better than no change), and oxynitrides, the interface's own dipole and the other properties are unchecked.", "properties": {"barrier for holes": {"bar": "missed, with an error in a change of 0.63 eV, where 0.5 was allowed and predicting no change gives 1.03", "least_change_taken_as_resolved": "0.65 eV"}}, "failed": {"barrier for electrons": "an error in a change of 1.63 eV, against a bar of 0.50 and 1.60 for predicting no change"}}, "caveats": ["By our own rule, a cell is partly crystallised if its cations' strongest Bragg peak is over half a perfect crystal's. Glassy ones have 0.15 to 0.4 of it, and some lie between.", "The hybrid's gaps of these glasses can miss those of real films by about 2 eV either way. Silica's is 9.9 eV against a measured 8.9 (Afanas'ev and Stesmans, 2000), and MgO's barriers on GaN are 2.3 eV for holes and 0.1 for electrons, against a measured 1.2 and 2.8 (Supardan and colleagues, 2019)."], "caution": "Some of these results are doubtful; see the notes after them.", "quench_ps": 13.8, "partly_crystallised": false, "strongest_bragg_peak_of_the_cations": 0.232, "barriers_ev": {"electrons": -1.572, "holes": 1.336}, "r2scan_gap_at_one_k_point_ev": 1.286, "largest_force_left_ev_angstrom": 0.435, "structure_from_learned_potential": {"lattice_angstrom": [[9.228, 5.328, 0.0], [-9.228, 5.328, 0.0], [0.0, 0.0, 46.362]], "sites_fractional": [["Si", 0.0024, 0.498, 0.5914], ["Si", 0.1675, 0.8319, 0.5913], ["Si", 0.9995, 0.9975, 0.5915], ["Si", 0.1654, 0.3301, 0.5897], ["Si", 0.3372, 0.6711, 0.5899], ["Si", 0.3346, 0.1664, 0.593], ["Si", 0.5021, 0.5005, 0.5918], ["Si", 0.67, 0.8337, 0.5925], ["Si", 0.5078, 0.0066, 0.5911], ["Si", 0.6688, 0.331, 0.5883], ["Si", 0.8341, 0.6642, 0.5916], ["Si", 0.8313, 0.1652, 0.5894], ["C", 0.1668, 0.6658, 0.5773], ["C", 0.3364, 0.0001, 0.5787], ["C", 0.1674, 0.1637, 0.5778], ["C", 0.3345, 0.5002, 0.5777], ["C", 0.5058, 0.8382, 0.5781], ["C", 0.5006, 0.3329, 0.578], ["C", 0.6684, 0.6672, 0.5782], ["C", 0.8345, 0.9994, 0.5778], ["C", 0.6682, 0.1665, 0.5752], ["C", 0.8359, 0.4998, 0.5776], ["C", 0.0002, 0.8317, 0.578], ["C", 0.9992, 0.3316, 0.5769], ["Si", 0.1663, 0.6664, 0.5368], ["Si", 0.3339, 0.0001, 0.5374], ["Si", 0.1669, 0.1658, 0.5371], ["Si", 0.3337, 0.5, 0.5369], ["Si", 0.5014, 0.8346, 0.5371], ["Si", 0.4994, 0.3331, 0.537], ["Si", 0.6669, 0.6669, 0.5372], ["Si", 0.8334, 0.9996, 0.5369], ["Si", 0.6665, 0.1661, 0.5356], ["Si", 0.8341, 0.5004, 0.5367], ["Si", 0.9999, 0.833, 0.5371], ["Si", 0.9997, 0.3332, 0.5365], ["C", 0.1667, 0.5, 0.5233], ["C", 0.3333, 0.8333, 0.5233], ["C", 0.1667, 1.0, 0.5233], ["C", 0.3333, 0.3333, 0.5233], ["C", 0.5, 0.6667, 0.5233], ["C", 0.5, 0.1667, 0.5233], ["C", 0.6667, 0.5, 0.5233], ["C", 0.8333, 0.8333, 0.5233], ["C", 0.6667, 1.0, 0.5233], ["C", 0.8333, 0.3333, 0.5233], ["C", 0.0, 0.6667, 0.5233], ["C", 0.0, 0.1667, 0.5233], ["Si", 0.1667, 0.5, 0.4825], ["Si", 0.3333, 0.8333, 0.4825], ["Si", 0.1667, 1.0, 0.4825], ["Si", 0.3333, 0.3333, 0.4825], ["Si", 0.5, 0.6667, 0.4825], ["Si", 0.5, 0.1667, 0.4825], ["Si", 0.6667, 0.5, 0.4825], ["Si", 0.8333, 0.8333, 0.4825], ["Si", 0.6667, 1.0, 0.4825], ["Si", 0.8333, 0.3333, 0.4825], ["Si", 0.0, 0.6667, 0.4825], ["Si", 0.0, 0.1667, 0.4825], ["C", 0.1667, 0.6667, 0.4689], ["C", 0.3333, 0.0, 0.4689], ["C", 0.1667, 0.1667, 0.4689], ["C", 0.3333, 0.5, 0.4689], ["C", 0.5, 0.8333, 0.4689], ["C", 0.5, 0.3333, 0.4689], ["C", 0.6667, 0.6667, 0.4689], ["C", 0.8333, 0.0, 0.4689], ["C", 0.6667, 0.1667, 0.4689], ["C", 0.8333, 0.5, 0.4689], ["C", 0.0, 0.8333, 0.4689], ["C", 0.0, 0.3333, 0.4689], ["Si", 0.1667, 0.6667, 0.4282], ["Si", 0.3333, 0.0, 0.4282], ["Si", 0.1667, 0.1667, 0.4282], ["Si", 0.3333, 0.5, 0.4282], ["Si", 0.5, 0.8333, 0.4282], ["Si", 0.5, 0.3333, 0.4282], ["Si", 0.6667, 0.6667, 0.4282], ["Si", 0.8333, 0.0, 0.4282], ["Si", 0.6667, 0.1667, 0.4282], ["Si", 0.8333, 0.5, 0.4282], ["Si", 0.0, 0.8333, 0.4282], ["Si", 0.0, 0.3333, 0.4282], ["C", 1.0, 0.5, 0.4147], ["C", 0.1667, 0.8333, 0.4147], ["C", 0.0, 0.0, 0.4147], ["C", 0.1667, 0.3333, 0.4147], ["C", 0.3333, 0.6667, 0.4147], ["C", 0.3333, 0.1667, 0.4147], ["C", 0.5, 0.5, 0.4147], ["C", 0.6667, 0.8333, 0.4147], ["C", 0.5, 1.0, 0.4147], ["C", 0.6667, 0.3333, 0.4147], ["C", 0.8333, 0.6667, 0.4147], ["C", 0.8333, 0.1667, 0.4147], ["Si", 1.0, 0.5, 0.3739], ["Si", 0.1667, 0.8333, 0.3739], ["Si", 0.0, 0.0, 0.3739], ["Si", 0.1667, 0.3333, 0.3739], ["Si", 0.3333, 0.6667, 0.3739], ["Si", 0.3333, 0.1667, 0.3739], ["Si", 0.5, 0.5, 0.3739], ["Si", 0.6667, 0.8333, 0.3739], ["Si", 0.5, 1.0, 0.3739], ["Si", 0.6667, 0.3333, 0.3739], ["Si", 0.8333, 0.6667, 0.3739], ["Si", 0.8333, 0.1667, 0.3739], ["C", 0.1667, 0.6667, 0.3603], ["C", 0.3333, 0.0, 0.3603], ["C", 0.1667, 0.1667, 0.3603], ["C", 0.3333, 0.5, 0.3603], ["C", 0.5, 0.8333, 0.3603], ["C", 0.5, 0.3333, 0.3603], ["C", 0.6667, 0.6667, 0.3603], ["C", 0.8333, 0.0, 0.3603], ["C", 0.6667, 0.1667, 0.3603], ["C", 0.8333, 0.5, 0.3603], ["C", 0.0, 0.8333, 0.3603], ["C", 0.0, 0.3333, 0.3603], ["H", 0.1667, 0.6667, 0.3372], ["H", 0.3333, 0.0, 0.3372], ["H", 0.1667, 0.1667, 0.3372], ["H", 0.3333, 0.5, 0.3372], ["H", 0.5, 0.8333, 0.3372], ["H", 0.5, 0.3333, 0.3372], ["H", 0.6667, 0.6667, 0.3372], ["H", 0.8333, 0.0, 0.3372], ["H", 0.6667, 0.1667, 0.3372], ["H", 0.8333, 0.5, 0.3372], ["H", 0.0, 0.8333, 0.3372], ["H", 0.0, 0.3333, 0.3372], ["Si", 0.0007, 0.5063, 0.9987], ["Si", 0.1704, 0.8438, 0.0005], ["Si", 0.0044, 0.0133, 0.9983], ["Si", 0.1677, 0.3343, 0.0017], ["Si", 0.3287, 0.6666, 0.9998], ["Si", 0.3355, 0.1669, 0.0015], ["Si", 0.4982, 0.4991, 0.9981], ["Si", 0.6666, 0.8365, 0.0004], ["Si", 0.5016, 0.0048, 0.0], ["Si", 0.666, 0.3394, 0.0004], ["Si", 0.8361, 0.6763, 0.9987], ["Si", 0.8327, 0.174, 0.9994], ["C", 0.165, 0.6719, 0.0128], ["C", 0.3359, 0.0018, 0.015], ["C", 0.1685, 0.1694, 0.0147], ["C", 0.3332, 0.5028, 0.0133], ["C", 0.499, 0.8344, 0.013], ["C", 0.4996, 0.336, 0.014], ["C", 0.6664, 0.6693, 0.0126], ["C", 0.8335, 0.0057, 0.0123], ["C", 0.6677, 0.1721, 0.0135], ["C", 0.835, 0.5072, 0.0126], ["C", 0.0016, 0.8423, 0.0124], ["C", 0.0, 0.3384, 0.013], ["Si", 0.1661, 0.6674, 0.054], ["Si", 0.3339, 0.0, 0.0549], ["Si", 0.1667, 0.1666, 0.0547], ["Si", 0.3337, 0.5005, 0.054], ["Si", 0.4997, 0.8332, 0.0541], ["Si", 0.4999, 0.334, 0.0543], ["Si", 0.6664, 0.6667, 0.0537], ["Si", 0.8336, 0.0012, 0.0539], ["Si", 0.6668, 0.1676, 0.0542], ["Si", 0.8338, 0.5016, 0.0538], ["Si", 0.0002, 0.8352, 0.0537], ["Si", 0.9995, 0.3342, 0.0541], ["C", 0.1667, 0.5, 0.0678], ["C", 0.3333, 0.8333, 0.0678], ["C", 0.1667, 1.0, 0.0678], ["C", 0.3333, 0.3333, 0.0678], ["C", 0.5, 0.6667, 0.0678], ["C", 0.5, 0.1667, 0.0678], ["C", 0.6667, 0.5, 0.0678], ["C", 0.8333, 0.8333, 0.0678], ["C", 0.6667, 1.0, 0.0678], ["C", 0.8333, 0.3333, 0.0678], ["C", 0.0, 0.6667, 0.0678], ["C", 0.0, 0.1667, 0.0678], ["Si", 0.1667, 0.5, 0.1086], ["Si", 0.3333, 0.8333, 0.1086], ["Si", 0.1667, 1.0, 0.1086], ["Si", 0.3333, 0.3333, 0.1086], ["Si", 0.5, 0.6667, 0.1086], ["Si", 0.5, 0.1667, 0.1086], ["Si", 0.6667, 0.5, 0.1086], ["Si", 0.8333, 0.8333, 0.1086], ["Si", 0.6667, 1.0, 0.1086], ["Si", 0.8333, 0.3333, 0.1086], ["Si", 0.0, 0.6667, 0.1086], ["Si", 0.0, 0.1667, 0.1086], ["C", 0.1667, 0.6667, 0.1222], ["C", 0.3333, 0.0, 0.1222], ["C", 0.1667, 0.1667, 0.1222], ["C", 0.3333, 0.5, 0.1222], ["C", 0.5, 0.8333, 0.1222], ["C", 0.5, 0.3333, 0.1222], ["C", 0.6667, 0.6667, 0.1222], ["C", 0.8333, 0.0, 0.1222], ["C", 0.6667, 0.1667, 0.1222], ["C", 0.8333, 0.5, 0.1222], ["C", 0.0, 0.8333, 0.1222], ["C", 0.0, 0.3333, 0.1222], ["Si", 0.1667, 0.6667, 0.1629], ["Si", 0.3333, 0.0, 0.1629], ["Si", 0.1667, 0.1667, 0.1629], ["Si", 0.3333, 0.5, 0.1629], ["Si", 0.5, 0.8333, 0.1629], ["Si", 0.5, 0.3333, 0.1629], ["Si", 0.6667, 0.6667, 0.1629], ["Si", 0.8333, 0.0, 0.1629], ["Si", 0.6667, 0.1667, 0.1629], ["Si", 0.8333, 0.5, 0.1629], ["Si", 0.0, 0.8333, 0.1629], ["Si", 0.0, 0.3333, 0.1629], ["C", 1.0, 0.5, 0.1764], ["C", 0.1667, 0.8333, 0.1764], ["C", 0.0, 0.0, 0.1764], ["C", 0.1667, 0.3333, 0.1764], ["C", 0.3333, 0.6667, 0.1764], ["C", 0.3333, 0.1667, 0.1764], ["C", 0.5, 0.5, 0.1764], ["C", 0.6667, 0.8333, 0.1764], ["C", 0.5, 1.0, 0.1764], ["C", 0.6667, 0.3333, 0.1764], ["C", 0.8333, 0.6667, 0.1764], ["C", 0.8333, 0.1667, 0.1764], ["Si", 1.0, 0.5, 0.2172], ["Si", 0.1667, 0.8333, 0.2172], ["Si", 0.0, 0.0, 0.2172], ["Si", 0.1667, 0.3333, 0.2172], ["Si", 0.3333, 0.6667, 0.2172], ["Si", 0.3333, 0.1667, 0.2172], ["Si", 0.5, 0.5, 0.2172], ["Si", 0.6667, 0.8333, 0.2172], ["Si", 0.5, 1.0, 0.2172], ["Si", 0.6667, 0.3333, 0.2172], ["Si", 0.8333, 0.6667, 0.2172], ["Si", 0.8333, 0.1667, 0.2172], ["C", 0.1667, 0.6667, 0.2308], ["C", 0.3333, 0.0, 0.2308], ["C", 0.1667, 0.1667, 0.2308], ["C", 0.3333, 0.5, 0.2308], ["C", 0.5, 0.8333, 0.2308], ["C", 0.5, 0.3333, 0.2308], ["C", 0.6667, 0.6667, 0.2308], ["C", 0.8333, 0.0, 0.2308], ["C", 0.6667, 0.1667, 0.2308], ["C", 0.8333, 0.5, 0.2308], ["C", 0.0, 0.8333, 0.2308], ["C", 0.0, 0.3333, 0.2308], ["H", 0.1667, 0.6667, 0.2539], ["H", 0.3333, 0.0, 0.2539], ["H", 0.1667, 0.1667, 0.2539], ["H", 0.3333, 0.5, 0.2539], ["H", 0.5, 0.8333, 0.2539], ["H", 0.5, 0.3333, 0.2539], ["H", 0.6667, 0.6667, 0.2539], ["H", 0.8333, 0.0, 0.2539], ["H", 0.6667, 0.1667, 0.2539], ["H", 0.8333, 0.5, 0.2539], ["H", 0.0, 0.8333, 0.2539], ["H", 0.0, 0.3333, 0.2539], ["N", 0.4785, 0.0654, 0.8731], ["O", 0.1732, 0.476, 0.6902], ["In", 0.8144, 0.0187, 0.9361], ["N", 0.1077, 0.8022, 0.7347], ["In", 0.882, 0.7166, 0.808], ["B", 0.1457, 0.0126, 0.8321], ["In", 0.0486, 0.1187, 0.8799], ["In", 0.6182, 0.1451, 0.7083], ["O", 0.3767, 0.347, 0.9022], ["B", 0.6821, 0.1806, 0.6368], ["O", 0.509, 0.5005, 0.6269], ["N", 0.0146, 0.0444, 0.9607], ["O", 0.165, 0.8328, 0.6267], ["In", 0.9928, 0.8076, 0.6562], ["O", 0.7199, 0.2245, 0.6659], ["O", 0.6924, 0.6052, 0.722], ["B", 0.2067, 0.6657, 0.8369], ["N", 0.33, 0.1445, 0.9653], ["N", 0.1307, 0.2958, 0.7829], ["O", 0.5383, 0.0444, 0.6274], ["O", 0.8415, 0.6976, 0.9632], ["N", 0.2832, 0.6533, 0.7479], ["In", 0.5072, 0.868, 0.8775], ["B", 0.2744, 0.3752, 0.9123], ["In", 0.2695, 0.0212, 0.7207], ["In", 0.112, 0.6627, 0.7706], ["O", 0.7687, 0.6285, 0.9052], ["B", 0.5833, 0.1359, 0.8972], ["O", 0.3147, 0.665, 0.9644], ["O", 0.8324, 0.8288, 0.68], ["O", 0.0156, 0.0201, 0.7424], ["O", 0.6655, 0.3452, 0.9651], ["O", 0.1529, 0.3228, 0.6247], ["In", 0.1544, 0.5878, 0.9268], ["O", 0.8355, 0.2371, 0.7271], ["O", 0.0649, 0.7322, 0.9044], ["O", 0.3454, 0.8176, 0.6816], ["O", 0.337, 0.7932, 0.909], ["O", 0.6852, 0.9048, 0.8493], ["In", 0.9068, 0.8039, 0.7274], ["O", 0.3185, 0.7931, 0.8492], ["O", 0.4311, 0.0222, 0.7971], ["N", 0.2356, 0.3271, 0.7224], ["O", 0.6659, 0.8395, 0.9635], ["O", 0.8296, 0.1821, 0.963], ["In", 0.2506, 0.9083, 0.8855], ["N", 0.3299, 0.16, 0.6301], ["B", 0.7881, 0.0423, 0.8367], ["B", 0.9626, 0.3662, 0.8765], ["B", 0.664, 0.4799, 0.7079], ["O", 0.1377, 0.2328, 0.9209], ["O", 0.262, 0.1474, 0.8256], ["B", 0.6529, 0.6477, 0.7525], ["O", 0.6787, 0.8344, 0.628], ["O", 0.6494, 0.0568, 0.9068], ["In", 0.0086, 0.1946, 0.724], ["N", 0.4806, 0.0128, 0.7435], ["In", 0.8136, 0.3413, 0.8119], ["O", 0.0069, 0.4896, 0.6268], ["In", 0.8382, 0.4623, 0.6568], ["In", 0.4776, 0.3204, 0.6581], ["In", 0.6372, 0.6594, 0.6598], ["B", 0.8635, 0.3542, 0.7454], ["In", 0.1498, 0.1594, 0.6542], ["O", 0.0678, 0.3289, 0.8689], ["O", 0.6055, 0.9486, 0.685], ["B", 0.2551, 0.0121, 0.951], ["N", 0.8982, 0.9456, 0.904], ["In", 0.2147, 0.515, 0.6477], ["O", 0.834, 0.6527, 0.6271], ["B", 0.4266, 0.0561, 0.7683], ["In", 0.1102, 0.3482, 0.824], ["In", 0.1644, 0.1188, 0.7784], ["In", 0.5686, 0.3505, 0.7672], ["In", 0.2952, 0.4673, 0.7583], ["O", 0.1795, 0.8719, 0.9644], ["N", 0.9834, 0.5833, 0.8102], ["O", 0.7269, 0.1043, 0.8202], ["O", 0.2269, 0.0109, 0.9221], ["In", 0.9057, 0.5828, 0.8754], ["O", 0.798, 0.1557, 0.6248], ["O", 0.6779, 0.3092, 0.6237], ["O", 0.9814, 0.1519, 0.679], ["N", 0.3623, 0.1477, 0.7606], ["In", 0.9891, 0.8416, 0.9315], ["O", 0.6159, 0.2631, 0.9103], ["B", 0.4768, 0.8162, 0.6809], ["N", 0.0622, 0.648, 0.8368], ["O", 0.7907, 0.66, 0.8474], ["In", 0.4972, 0.8267, 0.7497], ["O", 0.6568, 0.7782, 0.7453], ["O", 0.2774, 0.4995, 0.9129], ["O", 0.5054, 0.0061, 0.9651], ["O", 0.3099, 0.3768, 0.6717], ["O", 0.8621, 0.3567, 0.8564], ["O", 0.981, 0.485, 0.7409], ["O", 0.6371, 0.3589, 0.7229], ["O", 0.5864, 0.7671, 0.9073], ["In", 0.8136, 0.3446, 0.9373], ["In", 0.5181, 0.8775, 0.8087], ["In", 0.4725, 0.304, 0.9376], ["O", 0.5239, 0.5237, 0.764], ["In", 0.6409, 0.6389, 0.9374], ["N", 0.4891, 0.4842, 0.9619], ["O", 0.9884, 0.9898, 0.6271], ["O", 0.4744, 0.6896, 0.6772], ["O", 0.7896, 0.6807, 0.7682], ["O", 0.0009, 0.6363, 0.6781], ["In", 0.1553, 0.6546, 0.7092], ["B", 0.2475, 0.3981, 0.6963], ["B", 0.1084, 0.1929, 0.9503], ["O", 0.0624, 0.9334, 0.8088], ["O", 0.16, 0.3157, 0.9665], ["O", 0.932, 0.0913, 0.8394], ["O", 0.4363, 0.1364, 0.6874], ["O", 0.6126, 0.3388, 0.8123], ["N", 0.6645, 0.4848, 0.6765], ["N", 0.96, 0.434, 0.9032], ["In", 0.3379, 0.9793, 0.654], ["O", 0.2403, 0.5761, 0.822], ["O", 0.157, 0.9848, 0.6787], ["In", 0.7515, 0.7787, 0.877], ["O", 0.7672, 0.3261, 0.7679], ["In", 0.7958, 0.9978, 0.66], ["In", 0.48, 0.8338, 0.942], ["In", 0.4646, 0.1604, 0.8344], ["O", 0.999, 0.5078, 0.963], ["O", 0.3453, 0.6877, 0.6244], ["O", 0.1168, 0.9724, 0.8606]]}, "structure_after_r2scan": {"lattice_angstrom": [[9.228, 5.328, 0.0], [-9.228, 5.328, 0.0], [0.0, 0.0, 46.362]], "sites_fractional": [["Si", 0.0, 0.4953, 0.5919], ["Si", 0.1639, 0.8277, 0.5911], ["Si", 0.9962, 0.9944, 0.5915], ["Si", 0.1628, 0.3281, 0.5905], ["Si", 0.3332, 0.6692, 0.59], ["Si", 0.3312, 0.162, 0.5931], ["Si", 0.4974, 0.4968, 0.592], ["Si", 0.6664, 0.8294, 0.5922], ["Si", 0.5047, 0.002, 0.5906], ["Si", 0.6666, 0.3279, 0.5886], ["Si", 0.8303, 0.6605, 0.5916], ["Si", 0.8291, 0.162, 0.5892], ["C", 0.1639, 0.6632, 0.5771], ["C", 0.3334, 0.9965, 0.5786], ["C", 0.1649, 0.1616, 0.5782], ["C", 0.3315, 0.498, 0.5779], ["C", 0.5031, 0.8347, 0.5778], ["C", 0.4981, 0.3298, 0.5784], ["C", 0.6647, 0.663, 0.5782], ["C", 0.8318, 0.9962, 0.5778], ["C", 0.6659, 0.1639, 0.5753], ["C", 0.8331, 0.4968, 0.5777], ["C", 0.9972, 0.8288, 0.5781], ["C", 0.9972, 0.3287, 0.5773], ["Si", 0.1657, 0.6658, 0.5368], ["Si", 0.3335, 0.9994, 0.5373], ["Si", 0.1664, 0.1655, 0.5372], ["Si", 0.333, 0.4997, 0.5371], ["Si", 0.501, 0.8341, 0.5369], ["Si", 0.4992, 0.3327, 0.5372], ["Si", 0.6662, 0.6662, 0.5372], ["Si", 0.833, 0.9992, 0.5369], ["Si", 0.6663, 0.1659, 0.5357], ["Si", 0.8337, 0.4999, 0.5369], ["Si", 0.9993, 0.8324, 0.5371], ["Si", 0.9995, 0.3328, 0.5367], ["C", 0.1667, 0.5, 0.5233], ["C", 0.3333, 0.8333, 0.5233], ["C", 0.1667, 1.0, 0.5233], ["C", 0.3333, 0.3333, 0.5233], ["C", 0.5, 0.6667, 0.5233], ["C", 0.5, 0.1667, 0.5233], ["C", 0.6667, 0.5, 0.5233], ["C", 0.8333, 0.8333, 0.5233], ["C", 0.6667, 1.0, 0.5233], ["C", 0.8333, 0.3333, 0.5233], ["C", 0.0, 0.6667, 0.5233], ["C", 0.0, 0.1667, 0.5233], ["Si", 0.1667, 0.5, 0.4825], ["Si", 0.3333, 0.8333, 0.4825], ["Si", 0.1667, 1.0, 0.4825], ["Si", 0.3333, 0.3333, 0.4825], ["Si", 0.5, 0.6667, 0.4825], ["Si", 0.5, 0.1667, 0.4825], ["Si", 0.6667, 0.5, 0.4825], ["Si", 0.8333, 0.8333, 0.4825], ["Si", 0.6667, 1.0, 0.4825], ["Si", 0.8333, 0.3333, 0.4825], ["Si", 0.0, 0.6667, 0.4825], ["Si", 0.0, 0.1667, 0.4825], ["C", 0.1667, 0.6667, 0.4689], ["C", 0.3333, 0.0, 0.4689], ["C", 0.1667, 0.1667, 0.4689], ["C", 0.3333, 0.5, 0.4689], ["C", 0.5, 0.8333, 0.4689], ["C", 0.5, 0.3333, 0.4689], ["C", 0.6667, 0.6667, 0.4689], ["C", 0.8333, 0.0, 0.4689], ["C", 0.6667, 0.1667, 0.4689], ["C", 0.8333, 0.5, 0.4689], ["C", 0.0, 0.8333, 0.4689], ["C", 0.0, 0.3333, 0.4689], ["Si", 0.1667, 0.6667, 0.4282], ["Si", 0.3333, 0.0, 0.4282], ["Si", 0.1667, 0.1667, 0.4282], ["Si", 0.3333, 0.5, 0.4282], ["Si", 0.5, 0.8333, 0.4282], ["Si", 0.5, 0.3333, 0.4282], ["Si", 0.6667, 0.6667, 0.4282], ["Si", 0.8333, 0.0, 0.4282], ["Si", 0.6667, 0.1667, 0.4282], ["Si", 0.8333, 0.5, 0.4282], ["Si", 0.0, 0.8333, 0.4282], ["Si", 0.0, 0.3333, 0.4282], ["C", 1.0, 0.5, 0.4147], ["C", 0.1667, 0.8333, 0.4147], ["C", 0.0, 0.0, 0.4147], ["C", 0.1667, 0.3333, 0.4147], ["C", 0.3333, 0.6667, 0.4147], ["C", 0.3333, 0.1667, 0.4147], ["C", 0.5, 0.5, 0.4147], ["C", 0.6667, 0.8333, 0.4147], ["C", 0.5, 1.0, 0.4147], ["C", 0.6667, 0.3333, 0.4147], ["C", 0.8333, 0.6667, 0.4147], ["C", 0.8333, 0.1667, 0.4147], ["Si", 1.0, 0.5, 0.3739], ["Si", 0.1667, 0.8333, 0.3739], ["Si", 0.0, 0.0, 0.3739], ["Si", 0.1667, 0.3333, 0.3739], ["Si", 0.3333, 0.6667, 0.3739], ["Si", 0.3333, 0.1667, 0.3739], ["Si", 0.5, 0.5, 0.3739], ["Si", 0.6667, 0.8333, 0.3739], ["Si", 0.5, 1.0, 0.3739], ["Si", 0.6667, 0.3333, 0.3739], ["Si", 0.8333, 0.6667, 0.3739], ["Si", 0.8333, 0.1667, 0.3739], ["C", 0.1667, 0.6667, 0.3603], ["C", 0.3333, 0.0, 0.3603], ["C", 0.1667, 0.1667, 0.3603], ["C", 0.3333, 0.5, 0.3603], ["C", 0.5, 0.8333, 0.3603], ["C", 0.5, 0.3333, 0.3603], ["C", 0.6667, 0.6667, 0.3603], ["C", 0.8333, 0.0, 0.3603], ["C", 0.6667, 0.1667, 0.3603], ["C", 0.8333, 0.5, 0.3603], ["C", 0.0, 0.8333, 0.3603], ["C", 0.0, 0.3333, 0.3603], ["H", 0.1667, 0.6667, 0.3372], ["H", 0.3333, 0.0, 0.3372], ["H", 0.1667, 0.1667, 0.3372], ["H", 0.3333, 0.5, 0.3372], ["H", 0.5, 0.8333, 0.3372], ["H", 0.5, 0.3333, 0.3372], ["H", 0.6667, 0.6667, 0.3372], ["H", 0.8333, 0.0, 0.3372], ["H", 0.6667, 0.1667, 0.3372], ["H", 0.8333, 0.5, 0.3372], ["H", 0.0, 0.8333, 0.3372], ["H", 0.0, 0.3333, 0.3372], ["Si", 0.9999, 0.5031, 0.9987], ["Si", 0.1689, 0.8401, 0.001], ["Si", 0.0032, 0.0091, 0.9992], ["Si", 0.1666, 0.3321, 0.002], ["Si", 0.3289, 0.665, 0.9999], ["Si", 0.3337, 0.1641, 0.0013], ["Si", 0.4973, 0.4953, 0.9981], ["Si", 0.665, 0.8333, 0.0005], ["Si", 0.5002, 0.0027, 0.0004], ["Si", 0.666, 0.3364, 0.0001], ["Si", 0.8344, 0.673, 0.9991], ["Si", 0.8316, 0.1704, 0.9997], ["C", 0.1645, 0.6692, 0.0128], ["C", 0.3345, 0.9997, 0.0151], ["C", 0.168, 0.1676, 0.015], ["C", 0.3328, 0.5009, 0.0132], ["C", 0.4986, 0.8329, 0.0131], ["C", 0.4992, 0.3327, 0.0138], ["C", 0.6649, 0.6666, 0.0127], ["C", 0.8322, 0.0023, 0.0125], ["C", 0.6671, 0.1699, 0.0136], ["C", 0.8342, 0.5044, 0.0125], ["C", 0.0006, 0.8388, 0.0128], ["C", 0.9991, 0.3357, 0.0131], ["Si", 0.166, 0.6669, 0.054], ["Si", 0.3336, 0.9998, 0.0549], ["Si", 0.1668, 0.1662, 0.0548], ["Si", 0.3337, 0.5002, 0.054], ["Si", 0.4995, 0.8329, 0.0541], ["Si", 0.4997, 0.3332, 0.0542], ["Si", 0.6659, 0.6661, 0.0538], ["Si", 0.8332, 0.0005, 0.054], ["Si", 0.6667, 0.1673, 0.0542], ["Si", 0.8336, 0.501, 0.0537], ["Si", 0.0, 0.8345, 0.054], ["Si", 0.9993, 0.3338, 0.0541], ["C", 0.1667, 0.5, 0.0678], ["C", 0.3333, 0.8333, 0.0678], ["C", 0.1667, 1.0, 0.0678], ["C", 0.3333, 0.3333, 0.0678], ["C", 0.5, 0.6667, 0.0678], ["C", 0.5, 0.1667, 0.0678], ["C", 0.6667, 0.5, 0.0678], ["C", 0.8333, 0.8333, 0.0678], ["C", 0.6667, 1.0, 0.0678], ["C", 0.8333, 0.3333, 0.0678], ["C", 0.0, 0.6667, 0.0678], ["C", 0.0, 0.1667, 0.0678], ["Si", 0.1667, 0.5, 0.1086], ["Si", 0.3333, 0.8333, 0.1086], ["Si", 0.1667, 1.0, 0.1086], ["Si", 0.3333, 0.3333, 0.1086], ["Si", 0.5, 0.6667, 0.1086], ["Si", 0.5, 0.1667, 0.1086], ["Si", 0.6667, 0.5, 0.1086], ["Si", 0.8333, 0.8333, 0.1086], ["Si", 0.6667, 1.0, 0.1086], ["Si", 0.8333, 0.3333, 0.1086], ["Si", 0.0, 0.6667, 0.1086], ["Si", 0.0, 0.1667, 0.1086], ["C", 0.1667, 0.6667, 0.1222], ["C", 0.3333, 0.0, 0.1222], ["C", 0.1667, 0.1667, 0.1222], ["C", 0.3333, 0.5, 0.1222], ["C", 0.5, 0.8333, 0.1222], ["C", 0.5, 0.3333, 0.1222], ["C", 0.6667, 0.6667, 0.1222], ["C", 0.8333, 0.0, 0.1222], ["C", 0.6667, 0.1667, 0.1222], ["C", 0.8333, 0.5, 0.1222], ["C", 0.0, 0.8333, 0.1222], ["C", 0.0, 0.3333, 0.1222], ["Si", 0.1667, 0.6667, 0.1629], ["Si", 0.3333, 0.0, 0.1629], ["Si", 0.1667, 0.1667, 0.1629], ["Si", 0.3333, 0.5, 0.1629], ["Si", 0.5, 0.8333, 0.1629], ["Si", 0.5, 0.3333, 0.1629], ["Si", 0.6667, 0.6667, 0.1629], ["Si", 0.8333, 0.0, 0.1629], ["Si", 0.6667, 0.1667, 0.1629], ["Si", 0.8333, 0.5, 0.1629], ["Si", 0.0, 0.8333, 0.1629], ["Si", 0.0, 0.3333, 0.1629], ["C", 1.0, 0.5, 0.1764], ["C", 0.1667, 0.8333, 0.1764], ["C", 0.0, 0.0, 0.1764], ["C", 0.1667, 0.3333, 0.1764], ["C", 0.3333, 0.6667, 0.1764], ["C", 0.3333, 0.1667, 0.1764], ["C", 0.5, 0.5, 0.1764], ["C", 0.6667, 0.8333, 0.1764], ["C", 0.5, 1.0, 0.1764], ["C", 0.6667, 0.3333, 0.1764], ["C", 0.8333, 0.6667, 0.1764], ["C", 0.8333, 0.1667, 0.1764], ["Si", 1.0, 0.5, 0.2172], ["Si", 0.1667, 0.8333, 0.2172], ["Si", 0.0, 0.0, 0.2172], ["Si", 0.1667, 0.3333, 0.2172], ["Si", 0.3333, 0.6667, 0.2172], ["Si", 0.3333, 0.1667, 0.2172], ["Si", 0.5, 0.5, 0.2172], ["Si", 0.6667, 0.8333, 0.2172], ["Si", 0.5, 1.0, 0.2172], ["Si", 0.6667, 0.3333, 0.2172], ["Si", 0.8333, 0.6667, 0.2172], ["Si", 0.8333, 0.1667, 0.2172], ["C", 0.1667, 0.6667, 0.2308], ["C", 0.3333, 0.0, 0.2308], ["C", 0.1667, 0.1667, 0.2308], ["C", 0.3333, 0.5, 0.2308], ["C", 0.5, 0.8333, 0.2308], ["C", 0.5, 0.3333, 0.2308], ["C", 0.6667, 0.6667, 0.2308], ["C", 0.8333, 0.0, 0.2308], ["C", 0.6667, 0.1667, 0.2308], ["C", 0.8333, 0.5, 0.2308], ["C", 0.0, 0.8333, 0.2308], ["C", 0.0, 0.3333, 0.2308], ["H", 0.1667, 0.6667, 0.2539], ["H", 0.3333, 0.0, 0.2539], ["H", 0.1667, 0.1667, 0.2539], ["H", 0.3333, 0.5, 0.2539], ["H", 0.5, 0.8333, 0.2539], ["H", 0.5, 0.3333, 0.2539], ["H", 0.6667, 0.6667, 0.2539], ["H", 0.8333, 0.0, 0.2539], ["H", 0.6667, 0.1667, 0.2539], ["H", 0.8333, 0.5, 0.2539], ["H", 0.0, 0.8333, 0.2539], ["H", 0.0, 0.3333, 0.2539], ["N", 0.4791, 0.043, 0.8732], ["O", 0.1722, 0.4606, 0.6901], ["In", 0.8222, 0.0118, 0.9372], ["N", 0.1023, 0.7829, 0.7354], ["In", 0.8693, 0.6963, 0.8086], ["B", 0.1399, 0.9885, 0.8324], ["In", 0.0592, 0.1029, 0.8818], ["In", 0.612, 0.126, 0.7079], ["O", 0.3695, 0.3263, 0.9017], ["B", 0.6772, 0.1698, 0.6366], ["O", 0.4934, 0.4934, 0.6275], ["N", 0.0155, 0.0385, 0.9615], ["O", 0.1589, 0.8255, 0.6265], ["In", 0.9898, 0.7957, 0.656], ["O", 0.7128, 0.2088, 0.6661], ["O", 0.6894, 0.5867, 0.7222], ["B", 0.1945, 0.6419, 0.8379], ["N", 0.3246, 0.1396, 0.9649], ["N", 0.1261, 0.2721, 0.7856], ["O", 0.5338, 0.0356, 0.6272], ["O", 0.8378, 0.6943, 0.9638], ["N", 0.2727, 0.6303, 0.7483], ["In", 0.5012, 0.8434, 0.8766], ["B", 0.2733, 0.3622, 0.9125], ["In", 0.2652, 1.0, 0.7206], ["In", 0.1027, 0.6413, 0.7713], ["O", 0.7715, 0.6145, 0.9064], ["B", 0.5814, 0.1149, 0.8975], ["O", 0.3196, 0.6653, 0.9646], ["O", 0.8291, 0.8164, 0.6801], ["O", 0.0021, 0.996, 0.7437], ["O", 0.6675, 0.3397, 0.9647], ["O", 0.1564, 0.3216, 0.6257], ["In", 0.1586, 0.5751, 0.9276], ["O", 0.826, 0.2154, 0.7272], ["O", 0.0647, 0.7171, 0.9054], ["O", 0.3409, 0.7999, 0.6816], ["O", 0.3368, 0.7771, 0.9096], ["O", 0.6874, 0.8916, 0.8491], ["In", 0.902, 0.7838, 0.7269], ["O", 0.3044, 0.7629, 0.8516], ["O", 0.4328, 0.9996, 0.797], ["N", 0.2197, 0.3049, 0.7243], ["O", 0.6635, 0.835, 0.9634], ["O", 0.8278, 0.174, 0.9632], ["In", 0.2491, 0.8881, 0.8857], ["N", 0.3253, 0.1502, 0.6304], ["B", 0.7911, 0.0291, 0.8371], ["B", 0.9763, 0.353, 0.8771], ["B", 0.6583, 0.4615, 0.7077], ["O", 0.1341, 0.2244, 0.9218], ["O", 0.2598, 0.1195, 0.8254], ["B", 0.6465, 0.6257, 0.7524], ["O", 0.6732, 0.8256, 0.6277], ["O", 0.6409, 0.0312, 0.9086], ["In", 0.9953, 0.1674, 0.724], ["N", 0.476, 0.9905, 0.7433], ["In", 0.8102, 0.3278, 0.812], ["O", 0.002, 0.4872, 0.6269], ["In", 0.8384, 0.4487, 0.6566], ["In", 0.4774, 0.3052, 0.6578], ["In", 0.6435, 0.648, 0.6581], ["B", 0.8538, 0.3318, 0.7457], ["In", 0.1465, 0.149, 0.654], ["O", 0.0855, 0.3172, 0.8716], ["O", 0.6013, 0.9277, 0.6856], ["B", 0.2536, 0.0053, 0.9509], ["N", 0.8994, 0.9315, 0.905], ["In", 0.2602, 0.516, 0.6494], ["O", 0.8242, 0.6477, 0.6273], ["B", 0.4231, 0.0328, 0.7684], ["In", 0.0957, 0.3202, 0.8262], ["In", 0.158, 0.0958, 0.7787], ["In", 0.5601, 0.3287, 0.7672], ["In", 0.2834, 0.4445, 0.7603], ["O", 0.1767, 0.8662, 0.9649], ["N", 0.973, 0.5661, 0.8104], ["O", 0.7316, 0.0892, 0.8193], ["O", 0.2285, 0.9991, 0.9218], ["In", 0.9064, 0.568, 0.8765], ["O", 0.7941, 0.1476, 0.6247], ["O", 0.673, 0.3008, 0.6242], ["O", 0.9762, 0.1364, 0.6792], ["N", 0.3559, 0.1221, 0.7611], ["In", 0.9899, 0.8268, 0.9321], ["O", 0.617, 0.2446, 0.9099], ["B", 0.4717, 0.7991, 0.68], ["N", 0.0528, 0.6308, 0.8375], ["O", 0.7854, 0.6408, 0.8485], ["In", 0.4858, 0.7999, 0.7462], ["O", 0.6507, 0.7576, 0.7462], ["O", 0.2835, 0.4893, 0.9144], ["O", 0.5017, 0.0046, 0.9655], ["O", 0.3091, 0.3577, 0.6744], ["O", 0.8831, 0.3334, 0.8546], ["O", 0.9721, 0.4627, 0.7417], ["O", 0.6279, 0.3394, 0.7228], ["O", 0.5842, 0.7455, 0.9052], ["In", 0.8158, 0.3357, 0.937], ["In", 0.5458, 0.8721, 0.8051], ["In", 0.4754, 0.2952, 0.9375], ["O", 0.5169, 0.502, 0.764], ["In", 0.6384, 0.6324, 0.9373], ["N", 0.4902, 0.4752, 0.9619], ["O", 0.9832, 0.9842, 0.6273], ["O", 0.4694, 0.6718, 0.675], ["O", 0.7825, 0.6581, 0.7684], ["O", 0.9892, 0.6241, 0.6799], ["In", 0.1435, 0.6313, 0.7093], ["B", 0.2375, 0.3771, 0.698], ["B", 0.111, 0.1867, 0.9513], ["O", 0.0504, 0.912, 0.8097], ["O", 0.1594, 0.3111, 0.967], ["O", 0.9347, 0.0844, 0.8417], ["O", 0.4312, 0.1172, 0.6874], ["O", 0.6075, 0.3187, 0.8127], ["N", 0.6614, 0.4697, 0.6763], ["N", 0.964, 0.4224, 0.9027], ["In", 0.3333, 0.965, 0.6533], ["O", 0.2215, 0.5479, 0.8228], ["O", 0.1528, 0.971, 0.679], ["In", 0.7548, 0.7654, 0.8776], ["O", 0.7574, 0.3024, 0.7681], ["In", 0.794, 0.9876, 0.6587], ["In", 0.484, 0.8379, 0.9419], ["In", 0.4626, 0.1363, 0.8344], ["O", 0.9987, 0.5021, 0.963], ["O", 0.3411, 0.6904, 0.6244], ["O", 0.1133, 0.9516, 0.8612]]}, "definitions": "The barrier for holes is the channel's valence edge less the insulator's, and that for electrons is the insulator's conduction edge less the channel's. By our own rule, the glass's valence edge passes over one filled level for every 20 anions, which in oxides usually puts it 0.2 to 0.7 eV under the highest, and with nitrogen can put it further. Its conduction edge passes over up to as many empty levels that are spread over fewer than ten atoms.", "notes_on_the_results": {"known_limit": "Against 12 measured cases on GaN and SiC, ten of this method's conduction edges were within about 0.8 eV, as often high as low. MgO's was about 3 eV too low, and that of an oxide of Al and Ti 1.5 eV too high. So a change in the barrier for electrons between insulators was no better than predicting none. "}, "run_times": ["r²SCAN and HSE06 on the channel's crystal (8 atoms): 8 s on 16 vCPUs (Intel Xeon).", "melt, quench and vibrations of the glass with PET-MAD, 6 runs (125 atoms): 2,377 to 2,648 s each on 4 vCPUs (AMD EPYC).", "r²SCAN relaxation of the glass in the DFT code, 6 runs (125 atoms): 367 to 990 s each on 16 vCPUs (AMD EPYC, Intel Xeon).", "levels of the glass in the DFT code, once with HSE06 and twice with dielectric-dependent PBE0, 5 runs (125 atoms): 336 to 1,055 s each on 16 vCPUs (AMD EPYC, Intel Xeon).", "melt and quench of the insulator on the channel with PET-MAD, 10 runs (297 atoms): 1,058 to 1,711 s each on 16 vCPUs (AMD EPYC, Intel Xeon).", "r²SCAN relaxation of the stack in the DFT code, 10 runs (393 atoms): 274 to 633 s each on 16 vCPUs (AMD EPYC, Intel Xeon)."]}